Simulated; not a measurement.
{"material": "Yb₃Ge₅ on InAlAs₂(110)", "family": "semiconductors under one contact", "design": {"semiconductor": "InAlAs2", "face": "(110)", "contact": "Yb3Ge5"}, "name": "Yb₃Ge₅ on InAlAs₂(110)", "semiconductor": "InAlAs2", "semiconductor_face": "(110)", "contact": "Yb3Ge5", "contact_structure": "AlB₂ type with ordered vacancies", "contact_space_group": "P-62m", "spin": "none, so any magnetic order is left out", "terminating_element": null, "segregated_element": null, "method": "Periodic cells of alternating semiconductor and contact, each with two interfaces and its own orientation of the contact, which takes the strain. The learned potential PET-MAD chose each cell's endings and arrangement. Our DFT code then relaxed all but the semiconductor's middle in r²SCAN (PAW, 480 eV). A barrier joins r²SCAN's Fermi level to the bulk's HSE06 band edges through the electrostatic potential in that middle, with spin–orbit coupling in the valence edge. It and the interface energy are means of the cell's two interfaces. The interface energy is against the bulk semiconductor and the strained contact, whose strain energy is the learned potential's, at the chemical potentials given, which are in the middle of any range that is left free, and against the pure element for any added atoms. That with no reservoir has each cell at the potentials that favour it least, of those that the two crystals allow with the difference between the two mixed elements held as given. A relaxation has settled once its forces are under 0.12 eV/Å and the next step promises under 0.03 eV, or once they are under 0.35 eV/Å and two steps have gained under 0.03 eV.", "check_against_measurements": {"summary": "The calculated electron barriers were compared with 84 published values, for cleanly laid metals and a few silicides on 16 semiconductors, and their difference between two semiconductors under one contact was 0.42 eV off (root mean square), or 0.38 eV without two partly finished cases. Diamond, SiC, GaN and ZnO were then set aside, as their barriers had been 0.6 to 1.2 eV off in separate checks of changing the contact, and on the other eleven it was 0.30 eV off, against 0.58 eV for predicting none, with barriers that were 0.16 eV too low on average, and nearly 0.4 eV on ZnS, ZnTe and CdTe. The difference between two contacts on one III–V crystal was worse than predicting none, and so was that between two nitrides or other such compounds on Si or Ge. On Ge, counting a later comparison, six of the seven contacts that were calculated under 0.35 eV measure 0.49 to 0.60. The ordered alloys, InAs, GaSb, AlSb, AlP, BP, BAs, BeTe, CdSe, the polar faces of CdS, compound contacts on any of these but Si and Ge, hole barriers, interface energies and the effect of changing the face are unchecked.", "properties": {"electron barrier": {"bar": "missed, with an error in a change of 0.42 eV, against a bar of 0.40 and 1.50 for predicting no change, once two partly finished cases are counted", "least_change_taken_as_resolved": "0.45 eV"}}, "failed": {"a barrier's change between two contacts on one III–V crystal": "an error in a change of 0.22 eV, against a bar of 0.40 and 0.17 for predicting no change", "a barrier's change between two nitrides or other such compounds on Si or Ge": "an error in a change of 0.36 eV, against a bar of 0.40 and 0.26 for predicting no change"}}, "notes": ["arsenic's chemical potential is against its layers as r²SCAN relaxed them, which lie much further apart than in grey arsenic", "every interface is clean and at 0 K; the search lets the outer 3 to 4 Å of each crystal mix, which for a reactive metal can take up most or all of the contact, as that may be only 11 Å thick", "the search is short and can miss the lowest arrangement, and the barriers have no image lowering or band bending", "the k-mesh is shifted to leave out the zone's centre, so states at a band's very edge aren't sampled; a negative barrier means that the Fermi level lies in the band, and its size is rough", "VASP supplied the band edges' small steps from the k-mesh to the true extrema, and the spin–orbit shift", "the two mixed elements' chemical potentials differ as the energies of formation of InAs and AlAs do, or as nearly as the contact allows", "InAlAs₂ is an ordered crystal, which stands for the alloy with equal parts"], "caution": "Some of these results are doubtful; see the notes after them.", "electron_barrier_eV": 0.25, "hole_barrier_eV": 1.11, "hse06_band_gap_eV": 1.36, "interface_energy_J_per_m2": 0.04, "interface_energy_with_no_reservoir_J_per_m2": 0.64, "values_are": "means over the cells", "cells_without_a_result": 0, "barrier_standard_error_eV": 0.14, "barrier_standard_error_is": "from the 0.14 eV by which such a contact's cells usually scatter", "chemical_potentials_against_the_elements_eV": {"In": -0.37, "Al": -0.85, "As": -0.37, "Yb": -0.88, "Ge": -0.53}, "cells": [{"contact_face": "(11-20)", "contact_strains_percent": [-0.7, -0.8], "area_angstrom2": 98.1, "formula": "Al25As55Ge40In27Yb31", "electron_barrier_eV": 0.25, "hole_barrier_eV": 1.11, "interface_energy_J_per_m2": 0.04, "rough_electron_barriers_at_the_semiconductors_upper_and_lower_faces_from_the_field_in_its_middle_eV": [0.13, 0.37], "k_mesh": [4, 2, 1], "largest_force_eV_per_angstrom": 0.151, "relaxation_settled": false, "thickest_mixed_layer_angstrom": 2.0, "contact_atoms": 71, "contact_atoms_over_3.6_angstrom_from_the_semiconductors": 50, "structure_from_the_learned_potential": {"lattice_angstrom": [[8.311, 0.0, 0.0], [0.0, 11.803, 0.0], [-2.097, -0.397, 45.18]], "species": ["Ge", "Ge", "Ge", "Ge", "Ge", "Ge", "Ge", "Ge", "Ge", "Ge", "Yb", "Yb", "Yb", "Yb", "As", "Yb", "Yb", "As", "As", "As", "As", "In", "In", "In", "As", "As", "Al", "Al", "Al", "Al", "As", "As", "As", "As", "In", "As", "As", "In", "In", "In", "Al", "Al", "Al", "Al", "As", "As", "As", "As", "As", "As", "As", "As", "In", "In", "In", "In", "Al", "As", "Al", "As", "Al", "As", "Al", "As", "As", "As", "As", "As", "In", "In", "In", "In", "Al", "As", "Al", "As", "Al", "As", "Al", "As", "As", "As", "As", "As", "In", "In", "In", "In", "Al", "As", "Al", "As", "Al", "As", "Al", "As", "As", "As", "As", "As", "In", "In", "In", "In", "Al", "Al", "Al", "Al", "As", "As", "As", "As", "In", "As", "As", "Al", "As", "As", "In", "In", "In", "Yb", "As", "Yb", "Yb", "Yb", "Yb", "Yb", "Yb", "As", "Ge", "Ge", "Ge", "Ge", "Ge", "Ge", "Ge", "Ge", "Ge", "Ge", "Yb", "Yb", "Yb", "Yb", "Yb", "Yb", "Ge", "Ge", "Ge", "Ge", "Ge", "Ge", "Ge", "Ge", "Ge", "Ge", "Yb", "Yb", "Yb", "Yb", "Yb", "Yb", "Ge", "Ge", "Ge", "Ge", "Ge", "Ge", "Ge", "Ge", "Ge", "Ge", "Yb", "Yb", "Yb", "Yb", "Yb", "Yb"], "cartesian_positions_angstrom": [[4.171, 4.292, -18.301], [8.32, 4.297, -18.305], [4.158, 0.067, -18.061], [8.336, 0.07, -18.062], [4.22, 6.695, -17.404], [8.268, 6.697, -17.406], [4.294, 2.24, -16.678], [2.086, 7.915, -16.795], [8.196, 2.244, -16.682], [6.242, 8.018, -16.591], [2.088, 10.78, -15.846], [2.091, 4.762, -15.99], [6.248, 4.69, -15.942], [6.247, 11.657, -15.662], [2.087, 1.834, -15.558], [4.003, 7.602, -14.247], [0.169, 7.601, -14.246], [4.073, 10.638, -13.618], [8.415, 10.632, -13.614], [4.23, 4.627, -13.534], [8.266, 4.628, -13.537], [6.251, 2.668, -13.578], [2.092, 3.076, -13.211], [6.24, 9.532, -12.881], [2.088, 7.308, -11.731], [6.242, 7.268, -11.502], [4.13, 11.789, -11.434], [8.352, 11.788, -11.432], [4.088, 5.859, -11.395], [0.088, 5.86, -11.397], [6.242, 1.298, -11.356], [2.086, 1.36, -11.306], [4.141, 10.424, -9.375], [0.03, 10.422, -9.373], [2.085, 8.787, -9.506], [4.169, 4.572, -9.312], [8.308, 4.573, -9.314], [6.24, 8.854, -9.322], [6.238, 2.964, -9.328], [2.082, 2.985, -9.251], [4.154, 11.776, -7.28], [0.007, 11.776, -7.279], [4.142, 5.927, -7.242], [8.327, 5.927, -7.243], [2.079, 7.28, -7.328], [6.235, 7.242, -7.268], [6.237, 1.327, -7.282], [2.081, 1.324, -7.248], [8.311, 10.455, -5.194], [8.311, 4.554, -5.194], [4.156, 10.455, -5.194], [4.156, 4.554, -5.194], [6.233, 8.852, -5.194], [6.233, 2.951, -5.194], [2.078, 8.852, -5.194], [2.078, 2.951, -5.194], [8.311, 0.0, -3.117], [6.233, 7.249, -3.117], [8.311, 5.901, -3.117], [6.233, 1.348, -3.117], [4.156, 0.0, -3.117], [2.078, 7.249, -3.117], [4.156, 5.901, -3.117], [2.078, 1.348, -3.117], [8.311, 10.455, -1.039], [8.311, 4.554, -1.039], [4.156, 10.455, -1.039], [4.156, 4.554, -1.039], [6.233, 8.852, -1.039], [6.233, 2.951, -1.039], [2.078, 8.852, -1.039], [2.078, 2.951, -1.039], [8.311, 0.0, 1.039], [6.233, 7.249, 1.039], [8.311, 5.901, 1.039], [6.233, 1.348, 1.039], [4.156, 0.0, 1.039], [2.078, 7.249, 1.039], [4.156, 5.901, 1.039], [2.078, 1.348, 1.039], [8.311, 10.455, 3.117], [8.311, 4.554, 3.117], [4.156, 10.455, 3.117], [4.156, 4.554, 3.117], [6.233, 8.852, 3.117], [6.233, 2.951, 3.117], [2.078, 8.852, 3.117], [2.078, 2.951, 3.117], [8.311, 0.0, 5.194], [6.233, 7.249, 5.194], [8.311, 5.901, 5.194], [6.233, 1.348, 5.194], [4.156, 0.0, 5.194], [2.078, 7.249, 5.194], [4.156, 5.901, 5.194], [2.078, 1.348, 5.194], [4.142, 10.464, 7.254], [8.32, 10.468, 7.261], [8.301, 4.529, 7.283], [4.163, 4.532, 7.285], [2.076, 2.958, 7.253], [6.231, 2.941, 7.255], [2.072, 8.849, 7.282], [6.231, 8.888, 7.25], [-0.012, 5.932, 9.31], [4.154, 5.936, 9.313], [8.344, 11.715, 9.368], [4.111, 11.713, 9.356], [2.07, 7.233, 9.319], [6.229, 7.282, 9.297], [2.073, 1.378, 9.492], [6.227, 1.381, 9.434], [2.076, 3.388, 11.339], [3.921, 10.278, 11.449], [0.22, 10.304, 11.479], [2.085, 11.866, 11.846], [-0.028, 4.952, 11.556], [4.179, 4.956, 11.559], [6.23, 3.312, 11.458], [2.063, 8.192, 11.784], [6.235, 8.132, 11.8], [6.213, -0.011, 11.937], [2.081, 1.815, 13.561], [4.146, 7.835, 14.44], [0.016, 7.832, 14.447], [4.101, 3.924, 14.417], [0.054, 3.921, 14.417], [0.047, 11.934, 14.886], [4.108, 11.946, 14.908], [6.231, 2.009, 13.896], [6.232, 9.858, 15.637], [6.231, 5.767, 15.642], [2.077, 5.792, 15.68], [2.079, 9.818, 15.696], [2.078, 3.581, 16.895], [6.232, 3.557, 16.882], [6.231, 7.79, 17.011], [6.235, 11.85, 17.21], [2.076, 7.789, 17.074], [2.075, 11.838, 17.236], [8.297, 9.783, 18.132], [4.168, 9.785, 18.134], [8.306, 1.796, 18.487], [4.16, 1.794, 18.49], [8.3, 5.815, 18.2], [4.165, 5.816, 18.201], [2.076, 3.837, 19.426], [6.23, 3.844, 19.436], [2.077, 8.157, 19.592], [6.232, 8.122, 19.561], [2.074, 11.305, 19.792], [6.234, 11.322, 19.792], [2.071, 1.792, 20.884], [6.229, 1.804, 20.892], [2.068, 5.944, 20.661], [6.224, 5.935, 20.681], [8.31, 3.858, 21.891], [4.146, 3.855, 21.889], [8.303, 7.842, 21.951], [4.154, 7.839, 21.954], [8.306, 11.782, 22.172], [4.153, 11.78, 22.162], [2.079, 9.771, 23.095], [6.219, 9.77, 23.099], [2.069, 2.213, 23.514], [6.233, 2.224, 23.521], [2.069, 5.662, 23.156], [6.23, 5.656, 23.171], [2.086, 7.744, 24.478], [6.211, 7.742, 24.485], [2.087, 11.713, 24.6], [6.211, 11.715, 24.598], [8.305, 9.572, 25.721], [4.151, 9.524, 25.898], [8.306, 1.808, 25.952], [4.15, 1.819, 25.89], [8.308, 5.711, 25.48], [4.145, 5.663, 25.446]]}, "structure_relaxed_in_r2scan": {"lattice_angstrom": [[8.311, 0.0, 0.0], [0.0, 11.803, 0.0], [-2.067, -0.474, 43.995]], "species": ["Ge", "Ge", "Ge", "Ge", "Ge", "Ge", "Ge", "Ge", "Ge", "Ge", "Yb", "Yb", "Yb", "Yb", "As", "Yb", "Yb", "As", "As", "As", "As", "In", "In", "In", "As", "As", "Al", "Al", "Al", "Al", "As", "As", "As", "As", "In", "As", "As", "In", "In", "In", "Al", "Al", "Al", "Al", "As", "As", "As", "As", "As", "As", "As", "As", "In", "In", "In", "In", "Al", "As", "Al", "As", "Al", "As", "Al", "As", "As", "As", "As", "As", "In", "In", "In", "In", "Al", "As", "Al", "As", "Al", "As", "Al", "As", "As", "As", "As", "As", "In", "In", "In", "In", "Al", "As", "Al", "As", "Al", "As", "Al", "As", "As", "As", "As", "As", "In", "In", "In", "In", "Al", "Al", "Al", "Al", "As", "As", "As", "As", "In", "As", "As", "Al", "As", "As", "In", "In", "In", "Yb", "As", "Yb", "Yb", "Yb", "Yb", "Yb", "Yb", "As", "Ge", "Ge", "Ge", "Ge", "Ge", "Ge", "Ge", "Ge", "Ge", "Ge", "Yb", "Yb", "Yb", "Yb", "Yb", "Yb", "Ge", "Ge", "Ge", "Ge", "Ge", "Ge", "Ge", "Ge", "Ge", "Ge", "Yb", "Yb", "Yb", "Yb", "Yb", "Yb", "Ge", "Ge", "Ge", "Ge", "Ge", "Ge", "Ge", "Ge", "Ge", "Ge", "Yb", "Yb", "Yb", "Yb", "Yb", "Yb"], "cartesian_positions_angstrom": [[4.149, 4.321, -17.962], [8.302, 4.274, -18.06], [4.14, -0.018, -17.879], [8.313, 0.02, -17.871], [4.237, 6.848, -17.267], [8.213, 6.75, -17.201], [4.28, 2.17, -16.549], [2.061, 7.895, -16.443], [8.172, 2.212, -16.55], [6.232, 8.167, -16.218], [2.075, 10.845, -15.781], [2.039, 4.732, -15.854], [6.251, 4.636, -15.832], [6.23, 11.787, -15.551], [2.069, 1.844, -15.434], [3.876, 7.589, -14.121], [0.263, 7.574, -14.114], [4.045, 10.607, -13.656], [8.418, 10.602, -13.658], [4.227, 4.699, -13.557], [8.241, 4.682, -13.528], [6.233, 2.636, -13.595], [2.087, 3.168, -13.128], [6.23, 9.313, -13.287], [2.078, 7.298, -11.667], [6.236, 7.288, -11.482], [4.149, 11.763, -11.488], [8.318, 11.764, -11.493], [4.117, 5.871, -11.391], [0.043, 5.869, -11.378], [6.233, 1.292, -11.35], [2.079, 1.333, -11.332], [4.129, 10.441, -9.381], [0.028, 10.443, -9.383], [2.078, 8.805, -9.498], [4.168, 4.554, -9.314], [8.3, 4.552, -9.304], [6.235, 8.885, -9.37], [6.233, 2.938, -9.331], [2.079, 2.962, -9.283], [4.154, 11.781, -7.292], [0.003, 11.781, -7.292], [4.149, 5.929, -7.259], [8.319, 5.93, -7.256], [2.078, 7.283, -7.319], [6.234, 7.268, -7.287], [6.234, 1.332, -7.259], [2.079, 1.332, -7.244], [8.311, 10.455, -5.194], [8.311, 4.554, -5.194], [4.156, 10.455, -5.194], [4.156, 4.554, -5.194], [6.233, 8.852, -5.194], [6.233, 2.951, -5.194], [2.078, 8.852, -5.194], [2.078, 2.951, -5.194], [8.311, 0.0, -3.117], [6.233, 7.249, -3.117], [8.311, 5.901, -3.117], [6.233, 1.348, -3.117], [4.156, 0.0, -3.117], [2.078, 7.249, -3.117], [4.156, 5.901, -3.117], [2.078, 1.348, -3.117], [8.311, 10.455, -1.039], [8.311, 4.554, -1.039], [4.156, 10.455, -1.039], [4.156, 4.554, -1.039], [6.233, 8.852, -1.039], [6.233, 2.951, -1.039], [2.078, 8.852, -1.039], [2.078, 2.951, -1.039], [8.311, 0.0, 1.039], [6.233, 7.249, 1.039], [8.311, 5.901, 1.039], [6.233, 1.348, 1.039], [4.156, 0.0, 1.039], [2.078, 7.249, 1.039], [4.156, 5.901, 1.039], [2.078, 1.348, 1.039], [8.311, 10.455, 3.117], [8.311, 4.554, 3.117], [4.156, 10.455, 3.117], [4.156, 4.554, 3.117], [6.233, 8.852, 3.117], [6.233, 2.951, 3.117], [2.078, 8.852, 3.117], [2.078, 2.951, 3.117], [8.311, 0.0, 5.194], [6.233, 7.249, 5.194], [8.311, 5.901, 5.194], [6.233, 1.348, 5.194], [4.156, 0.0, 5.194], [2.078, 7.249, 5.194], [4.156, 5.901, 5.194], [2.078, 1.348, 5.194], [4.146, 10.446, 7.246], [8.322, 10.446, 7.247], [8.305, 4.552, 7.289], [4.162, 4.551, 7.289], [2.078, 2.983, 7.243], [6.234, 2.967, 7.24], [2.078, 8.827, 7.308], [6.234, 8.855, 7.292], [-0.005, 5.944, 9.349], [4.162, 5.944, 9.349], [8.354, 11.709, 9.35], [4.114, 11.709, 9.348], [2.079, 7.255, 9.367], [6.234, 7.291, 9.361], [2.078, 1.376, 9.448], [6.234, 1.375, 9.379], [2.079, 3.338, 11.408], [3.961, 10.341, 11.489], [0.196, 10.341, 11.491], [2.079, 11.912, 11.811], [-0.026, 4.907, 11.577], [4.184, 4.908, 11.578], [6.234, 3.252, 11.454], [2.08, 8.227, 11.887], [6.231, 8.173, 11.913], [6.234, 0.007, 11.771], [2.08, 1.768, 13.622], [4.141, 7.692, 14.508], [0.02, 7.693, 14.507], [4.152, 3.804, 14.351], [0.008, 3.804, 14.35], [0.033, 11.698, 14.534], [4.127, 11.699, 14.534], [6.235, 1.869, 13.788], [6.236, 9.711, 15.399], [6.236, 5.736, 15.446], [2.08, 5.717, 15.444], [2.081, 9.689, 15.45], [2.08, 3.474, 16.604], [6.237, 3.478, 16.626], [6.235, 7.738, 17.032], [6.237, 11.903, 16.688], [2.082, 7.706, 17.051], [2.079, 11.907, 16.701], [8.32, 9.772, 17.805], [4.152, 9.774, 17.799], [8.304, 1.805, 18.123], [4.169, 1.806, 18.123], [8.309, 5.652, 17.779], [4.164, 5.651, 17.78], [2.08, 3.806, 19.101], [6.236, 3.848, 19.116], [2.083, 9.234, 19.994], [6.231, 9.145, 19.946], [2.086, 11.612, 19.172], [6.233, 11.558, 19.162], [2.076, 1.832, 20.722], [6.239, 1.859, 20.656], [2.079, 6.226, 19.957], [6.238, 6.229, 19.998], [8.332, 3.919, 21.279], [4.14, 3.909, 21.28], [8.316, 7.697, 21.583], [4.156, 7.687, 21.582], [8.298, 11.553, 21.392], [4.173, 11.57, 21.396], [2.107, 9.672, 22.505], [6.212, 9.662, 22.488], [2.064, 3.342, 23.482], [6.245, 3.076, 23.314], [2.081, 5.706, 22.514], [6.238, 5.643, 22.513], [2.1, 7.673, 24.085], [6.216, 7.66, 24.066], [2.08, 11.914, 23.628], [6.233, 11.93, 23.655], [8.303, 9.673, 24.722], [4.171, 9.608, 24.935], [8.337, 1.715, 25.117], [4.13, 1.732, 25.033], [8.302, 5.623, 24.696], [4.172, 5.533, 24.651]]}}], "notes_on_the_results": {"notes": ["the relaxation of cell 1 stopped before it had settled, so those values aren't a fully relaxed interface's", "in its cell the two crystals have mixed, so the interface isn't abrupt: the barrier there is that of the mixed layer found, and not of the contact's own crystal and face, and the interface energy includes the heat of that reaction, as far as this thin cell and short search let it go", "the search could add or remove atoms at the chemical potentials given, as if from a reservoir, and the interface energy includes what that gained; had the two crystals been their only source, with pure elements left over or the alloy's proportions shifted, the same cells would give 0.64 J/m², or less if those elements reacted in turn", "the learned potential has this contact's own cell up to 6% from r²SCAN's, so its choice of cells, and the strain energy that the interface energy rests on, are less sure"]}, "run_times": ["structure search with the learned potential PET-MAD (178 atoms): 416 s on 16 vCPUs (Intel Xeon).", "r²SCAN relaxation in our DFT code (178 atoms): 4,360 s on 60 vCPUs (AMD EPYC).", "r²SCAN single point in our DFT code (178 atoms): 612 s on 60 vCPUs (AMD EPYC)."]}